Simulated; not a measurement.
{"formula": "Si2Te", "space_group": "Cmcm", "property": "orbital make-up of the electronic states", "method": {"name": "r²SCAN+rVV10, with Löwdin's projections of the states", "program": "our DFT code", "known_error": "In our tests on 61 crystals, our DFT code and VASP agreed within 0.05 eV on a centre and 1 point on a share nine times in ten, but another choice of orbitals often changes a share by 10 to 60% of itself, and typically moves a centre by 0.1 eV, or by 0.3 for an early metal's d and 0.7 for a metal's p."}, "notes": ["Our DFT code projects the states on free atoms' orbitals, made orthogonal by Löwdin's method, and our own script averages over energy, so counts and shares are approximate.", "A shell's centre is the mean energy of the middle 80% of its filled states, over all its element's atoms, and its marks are the means around their 10% and 90% points. Its count includes its share of the bonds, so a formally empty shell has one too.", "Energies are from the Fermi level, and states are counted down to −17 eV. A shell may have gaps between its marks, so its centre is a mean and needn't be a level. Weight in a distant band can pull a mark far out, and the centre too.", "Densities of states are of both spins, and are converged to about 5%, except beside narrow peaks and in dips. Those at the Fermi level are averaged over about 0.1 eV, so beside a steep edge they take in its tail.", "The rest of the states lies in shells that aren't named, such as most elements' outer s, or in no orbital, as between the atoms.", "These states are calculated without spin–orbit coupling, which would split Te 5p."], "structure": {"cell": {"a": 3.975, "b": 20.417, "c": 3.83}, "sites": [["Si", "4c", 0, 0.0336, 0.25], ["Si", "4c", 0, 0.5973, 0.25], ["Te", "4c", 0, 0.322, 0.25]], "relaxed_in": "r²SCAN+rVV10", "starting_structure": "a calculated one from the Alexandria database"}, "values": {"filled_shells": {"Si 3p": {"electrons_per_atom": 2.7, "centre_eV": null, "lower_mark_eV": null, "upper_mark_eV": -2.4}, "Te 5s": {"electrons_per_atom": 1.8, "centre_eV": -11.71, "lower_mark_eV": -13.4, "upper_mark_eV": -6.1}, "Te 5p": {"electrons_per_atom": 4.2, "centre_eV": -3.29, "lower_mark_eV": -6.6, "upper_mark_eV": -1.0}}, "states_at_the_fermi_level_per_eV_per_atom": 0.075, "mean_states_per_eV_per_atom_in_ranges_from_the_fermi_level": {"−1.5 to 0 eV": 0.2, "−0.3 to 0 eV": 0.076, "0 to 0.3 eV": 0.13, "0 to 1.5 eV": 0.37}, "shares_at_the_fermi_level_percent": {"Te 5p": 40, "Si 3p": 39, "Te 5s": 2, "the rest": 19}, "states_at_the_fermi_level_per_eV_per_atom_of_its_element": {"Si 3p": 0.044, "Te 5s": 0.004, "Te 5p": 0.091}}, "ground_state": {"method": "r²SCAN+rVV10", "program": "our DFT code", "energy_above_hull_meV_per_atom": 53, "magnetic_order": "none"}, "notes_on_the_results": {"notes": ["Part of Si 3p lies far down, among the s bands, which pull its lower mark down to −10.2 eV, and can pull its centre too, which comes out at −4.86 eV, so neither is given as a value.", "Within 1.5 eV of the Fermi level the density of states, per eV and atom and averaged over about 0.1 eV, is highest (0.68) at +1.40 eV. Within 1.5 eV of the Fermi level it is lowest (0.063) at +0.05 eV."]}, "run_times": {"this_property": ["Our DFT code, r²SCAN+rVV10 single point with density of states (6 atoms, 9×9×9 k-mesh, 17×17×17 k-mesh for the density of states): 19 s on 16 vCPUs (AMD EPYC)."]}}